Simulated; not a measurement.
{"formula": "Rb4InBr5", "space_group": "I4", "property": "relaxed structure and formation energy", "method": {"name": "r²SCAN+rVV10", "program": "dft"}, "notes": ["The hull is built from a list of measured and predicted phases of these elements, in the same method. Most of those were relaxed by a learned potential and then loosely by DFT, which in a few left the potential's cell as it was.", "A label such as Br1 counts that element's sites, in the structure's order.", "The formation energy is relative to bcc Rb, fcc In and solid Br₂.", "Our list of phases has no other structure of this formula, so none was compared.", "The gap of a halide in r²SCAN+rVV10 is typically 25 to 35% too narrow, by our tests."], "values": {"formation_energy_eV_per_atom": -1.72, "energy_above_hull_meV_per_atom": 21, "cohesive_energy_eV_per_atom": 3.06, "band_gap_eV": 3.44, "gap_is_direct": false, "least_direct_gap_eV": 3.46, "density_g_per_cm3": 3.65, "volume_Å3_per_atom": 38.95, "magnetic_order": "none", "dimensions_of_bonding": 3, "is_polar": true, "nearest_neighbours_Å": {"In–Br": 2.93, "Rb–Br": 3.4}, "neighbours": {"Rb": "6 Br at 3.40 to 3.43 Å [RbBr₆ octahedron, angles 78 to 102°]", "In": "5 Br (1 at 2.93 and 4 at 3.33 Å) [1 more Br at 3.90 Å]", "Br1": "1 In at 2.93 Å and 4 Rb at 3.41 Å", "Br2": "1 In at 3.33 Å and 5 Rb at 3.40 to 3.43 Å"}, "lowest_mixture_of_other_formulas": [{"formula": "RbBr", "space_group": "Pm-3m", "share_of_atoms": 0.6, "formation_energy_eV_per_atom": -1.985, "structure_is_from": "the Materials Project"}, {"formula": "Rb3InBr6", "space_group": "Pnma", "share_of_atoms": 0.333, "formation_energy_eV_per_atom": -1.648, "structure_is_by_analogy": true}, {"formula": "In", "share_of_atoms": 0.067}], "energy_above_that_mixture_meV_per_atom": 21}, "structure": {"cell": {"a": 10.68, "c": 6.83}, "sites": [["Rb", "8c", 0.0985, 0.2966, 0], ["In", "2a", 0, 0, 0.5304], ["Br", "2a", 0, 0, 0.1018], ["Br", "8c", 0.0969, 0.2956, 0.4995]], "relaxed_in": "r²SCAN+rVV10", "before_relaxation": {"source": "a calculated one from the Alexandria database", "space_group": "I4", "cell": {"a": 10.983, "c": 6.974}, "sites": [["Rb", "8c", 0.0995, 0.2987, 0], ["In", "2a", 0, 0, 0.4943], ["Br", "2a", 0, 0, 0.0468], ["Br", "8c", 0.097, 0.2946, 0.4997]]}}, "notes_on_the_results": {"notes": ["DFT reaches this structure both by itself and after a learned potential has taken the relaxation's first steps. No distortion of lower symmetry was looked for, except any that an order of spins or orbitals brings, so the crystal may be unstable against one.", "The RbBr in the mixture lies 3 meV per atom below its usual form, which is in space group Fm-3m (COD 9009737).", "No moments survive from a start with parallel spins.", "The band gap is indirect, from the zone-boundary point k = (0.5, 0.5, 0.5) to the zone-boundary point k = (0.5, 0, 0.5). At their nearest, the two edges' k-points lie 0.29 Å⁻¹ apart. The least direct gap lies at the zone-boundary point k = (0.5, 0, 0.5). Here k is in the reciprocal axes of the conventional cell."], "on_the_method": {"known_error": "On compounds with a large volume per atom in our tests, it missed measured formation enthalpies by 0.06 eV per atom and volumes by 1.7% on average. Its competing phases and elements may have used any of our builds. Put on one zero, their energies agreed within 0.13 meV per atom in nine of ten, but about one magnetic run in fifty ended in another state."}}, "run_times": {"relaxation_and_ground_state": ["The learned potential PET-MAD, first guess at the structure, which DFT may not use (10 atoms): 11 s on 4 vCPUs (AMD EPYC).", "r²SCAN+rVV10 single point, 2 runs (10 atoms, 32 k-points, spin-polarised): 22 s each on 4 vCPUs (Intel Xeon).", "r²SCAN+rVV10 relaxation, 2 runs (10 atoms): 35 s (3×3×3 k-mesh, 6 steps) and 55 s (32 k-points, 7 steps) on 4 vCPUs (Intel Xeon).", "r²SCAN+rVV10 relaxation (10 atoms, 96 k-points, 2 steps): 12 s on 16 vCPUs (Intel Xeon).", "r²SCAN+rVV10 single point with band energies, 2 runs (10 atoms, 32 k-points): 9 s (bands at 37 k-points) and 9 s (bands at 43 k-points) on 16 vCPUs (Intel Xeon).", "Together these used 18 vCPU-minutes."]}}